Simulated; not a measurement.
{"formula": "Ca3Cu2Zn2As4", "space_group": "P-3m1", "property": "electronic permittivity and Born charges", "method": {"name": "HSE06 perturbation theory, with the ions held, on the structure from r²SCAN", "program": "dft", "known_error": "In our tests of HSE06 on 19 crystals without moments, the electronic permittivity was typically 2% from the measured one, and at worst 35% too low."}, "notes": ["The structure's stability wasn't tested in HSE06."], "caution": "Some of these results are doubtful; see the notes after them.", "values": {"electronic_permittivity": null, "refractive_index": null, "principal_refractive_indices": null, "birefringence": null, "reflectance_below_the_gap": null, "electronic_polarisability_Å3_per_formula_unit": null, "electronic_permittivity_tensor": null, "born_charges_e": null}, "structure": {"cell": {"a": 4.155, "c": 14.911}, "sites": [["Ca", "1a", 0, 0, 0], ["Ca", "2c", 0, 0, 0.2661], ["Cu", "2d", "1/3", "2/3", 0.1347], ["Zn", "2d", "1/3", "2/3", 0.5616], ["As", "2d", "1/3", "2/3", 0.3876], ["As", "2d", "1/3", "2/3", 0.8669]], "relaxed_in": "r²SCAN", "starting_structure": "a calculated one from the Open Quantum Materials Database"}, "ground_state": {"method": "r²SCAN", "program": "dft", "energy_above_hull_meV_per_atom": 0, "magnetic_order": "none"}, "notes_on_the_results": {"notes": ["The numbers that follow are only as calculated, and are too unsure to count as results. The response to a field didn't converge with the k-points of our usual mesh, and no finer one was run. The DFT code puts the error of ε∞ at 5.6.", "Electronic permittivity ε∞, with the ions held: 10.97 in the plane of a and b and 9.62 along c, with a mean of 10.52. Well below the gap and above the vibrations, the mean gives a refractive index of 3.243, and the birefringence is 0.211, with the lower index for a field along c.", "Born charges in e, as means over directions: Ca1 +2.56 (principal values +2.28, +2.28 and +3.11), Ca2 +2.52 (principal values +2.26, +2.26 and +3.03), Cu +0.38 (principal values −0.02, +0.57 and +0.57), Zn +1.81 (principal values +1.44, +2.00 and +2.00), As1 −3.09, As2 −2.90.", "Where the gap without exact exchange is narrow or closed, as it is here, HSE06's electronic permittivity can be far off.", "The remaining notes are on the crystal's structure and ground state.", "In r²SCAN, a gap as narrow as this crystal's is often half the real one, or less."]}, "run_times": {"this_property": ["HSE06 single point (11 atoms, 54 k-points): 19 s on 16 vCPUs (AMD EPYC).", "HSE06 DFPT permittivity and Born charges with their ground state (11 atoms, 54 k-points, 80-point k-mesh for the field's response in a reduced basis, 9-point k-mesh for the exact exchange in that response): 42 min on 32 vCPUs (Intel Xeon).", "Together these used 23 vCPU-hours."]}}